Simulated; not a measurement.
{"formula": "CoSb3", "space_group": "Im-3", "property": "the elastic constants, and the bulk, shear and Young's moduli", "method": {"name": "small strains, starting from the crystal as relaxed in BLYP", "program": "our DFT code", "run_in": "BLYP", "as_run": ["Our DFT code strained the relaxed crystal, in BLYP."], "in_general": "The cell is strained slightly along each independent direction, its atoms are relaxed, and the elastic constants are read from the stresses, in the ground state's own method and magnetic order. The moduli are Hill's means for a dense polycrystal at 0 K. They say how a perfect crystal gives at first, and nothing of when it yields or breaks. Our DFT code, VASP or ABINIT gives the forces and stresses, and our own scripts fit the constants to them. Outside our DFT code they also relax the atoms, and they correct VASP's stress for its cutoff."}, "notes": ["Our DFT code strained the relaxed crystal, in BLYP."], "values": {"bulk_modulus_in_GPa": 68, "shear_modulus_in_GPa": 50, "Young's_modulus_in_GPa": 120}, "structure": {"cell": {"a": 9.329}, "sites": [["Co", "8c", 0.25, 0.25, 0.25], ["Sb", "24g", 0, 0.1582, 0.3338]], "relaxed_in": "BLYP", "starting_structure": "a measured one from the Crystallography Open Database"}, "notes_on_the_results": {"notes": ["Elastic constants in GPa (atoms relaxed under strains of about 2%): C₁₁ = 148, C₁₂ = 27.7, C₄₄ = 44.1.", "A polycrystal, by Hill's mean: bulk modulus 67.8 GPa, shear modulus 50.0 GPa, Young's modulus 120 GPa, Poisson's ratio 0.20."]}, "run_times": {"this_calculation": ["Our DFT code, BLYP relaxation in a fixed cell for the elastic constants, 2 runs (16 atoms, 9×9×9 k-mesh): 4.5 min (5 steps) and 5.0 min (4 steps) on 16 vCPUs (Intel Xeon)."]}}